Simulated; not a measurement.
{"formula": "K4Rh3IrS8", "space_group": "R-3m", "property": "band gap", "method": {"name": "HSE06, without phonons or spin–orbit coupling, but for the values that name the coupling", "program": "dft", "known_error": "In our tests on 13 compounds of Ru, Rh or Os without moments, to which it gave under 2.3 eV, HSE06's gap was always wider than the measured one, by 0.35 eV on average."}, "notes": ["Whether the gap is direct is left open, since the calculated cell is nearly 4 copies of a smaller one, whose bands it folds together.", "The change that spin–orbit coupling makes to the gap is from HSE06 made self-consistent with it."], "values": {"band_gap_eV": 2.06, "gap_type": null, "least_direct_gap_eV": null, "band_gap_with_spin_orbit_eV": 2.02}, "structure": {"cell": {"a": 7.376, "c": 20.332}, "sites": [["K", "3a", 0, 0, 0], ["K", "9e", 0.5, 0, 0], ["Rh", "9d", 0.5, 0, 0.5], ["Ir", "3b", 0, 0, 0.5], ["S", "6c", 0, 0, 0.2231], ["S", "18h", 0.1664, 0.8336, 0.556]], "relaxed_in": "r²SCAN", "starting_structure": "a calculated one from the Alexandria database"}, "ground_state": {"method": "r²SCAN", "program": "dft", "energy_above_hull_meV_per_atom": 0, "band_gap_eV": 1.19, "band_gap_with_spin_orbit_eV": 1.16, "magnetic_order": "none"}, "run_times": {"this_property": ["HSE06 single point with band energies, 2 runs (16 atoms, bands at 1 k-point): 16 s (16 k-points) and 54 s (4×4×4 k-mesh) on 16 vCPUs (Intel Xeon).", "HSE06+SOC single point with band energies (16 atoms, 16 k-points, bands at 1 k-point): 83 s on 32 vCPUs (Intel Xeon).", "Together these used 63 vCPU-minutes."]}}